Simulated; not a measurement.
{"formula": "Ca2Al2Hf2O9", "space_group": "Pbcn", "property": "point defect", "of": {"defect": "Ni on Hf's site"}, "method": {"name": "r²SCAN supercell at one k-point, searched from several starting structures in PBEsol, corrected for its size, and set against HSE06's band edges", "program": "VASP 6.6.1, with our DFT code for the band edges and the permittivity, and pydefect 0.10.1 for the correction", "known_error": "Twenty-nine levels of Ti to Cu, nearly all in tetrahedral semiconductors, were 0.2 eV from measured ones on average, but both in gaps of over 3.5 eV were 0.8 too high; formation energies were 0.5 eV off for Schottky and Frenkel pairs, nearly all in halides, and a like calculation of neutral oxygen vacancies was 0.8 eV off."}, "notes": ["Charges from +4 to −4 were calculated, in a supercell of 120 atoms whose images lie 10.6 Å apart. There, at one mean-value k-point, away from Γ, VASP relaxed 47 defect structures with PBEsol, and then, with r²SCAN, the best at each charge that the defect held. A relaxation stops, often at its first step in the second functional, once it is predicted to gain under 4 meV more in the first or 8 meV in the second, and that gain is counted. One that runs out of steps may have up to 50 meV left. The size correction (after Kumagai and Oba) uses a static permittivity of 10.1 to 13.8 by axis.", "Only the nearest neighbours are listed, so longer bonds may be left out.", "The remaining notes are on the crystal's structure and ground state.", "The gap in r²SCAN is typically 20 to 30% too narrow, by our tests."], "caution": "Some of these results are doubtful; see the notes after them.", "values": {"stable_charges": null, "transition_levels": null}, "structure": {"cell": {"a": 9.074, "b": 5.53, "c": 14.904}, "sites": [["Ca", "8d", 0.0643, 0.1392, 0.1442], ["Al", "8d", 0.1586, 0.3073, 0.528], ["Hf", "8d", 0.1537, 0.3587, 0.8326], ["O", "4c", 0, 0.4816, 0.25], ["O", "8d", 0.0125, 0.2318, 0.9266], ["O", "8d", 0.1636, 0.3108, 0.4095], ["O", "8d", 0.1645, 0.0309, 0.7724], ["O", "8d", 0.2279, 0.4227, 0.0723]], "relaxed_in": "r²SCAN", "starting_structure": "a guess, made by putting other elements into another crystal's structure, and relaxing or resizing it with learned potentials"}, "ground_state": {"method": "r²SCAN", "program": "our DFT code", "energy_above_hull_meV_per_atom": 0, "magnetic_order": "none"}, "notes_on_the_results": {"notes": ["The band edges are HSE06's, by our DFT code, 6.8 eV apart. Aligned by the mean electrostatic potential, HSE06's valence-band top lies 0.75 eV below r²SCAN's, and its conduction-band bottom 0.37 eV above r²SCAN's, whose gap is 5.72 eV with the supercell's settings. These values leave out spin–orbit coupling, which hardly changes the ground state's gap. Unless it is said below, a deep level stays put while those edges move, so its depth changes by that edge's shift.", "The defect's levels aren't settled, since at a charge of −4 a run didn't finish or didn't settle.", "The study goes on without counting those runs of the defect, so none of the numbers below is settled. As the Fermi level rises through the gap, the defect's charge goes from +2 to +1, then 0, then −1, then −2, then −3, then −4. (+2/+1) lies 0.56 eV above the valence-band top and 6.28 eV below the conduction-band bottom. (+1/0) lies 0.80 eV above the valence-band top and 6.05 eV below the conduction-band bottom. (0/−1) lies 2.07 eV above the valence-band top and 4.77 eV below the conduction-band bottom. (−1/−2) lies 2.90 eV above the valence-band top and 3.95 eV below the conduction-band bottom. (−2/−3) lies 6.24 eV above the valence-band top and 0.61 eV below the conduction-band bottom. (−3/−4) lies 6.50 eV above the valence-band top and 0.35 eV below the conduction-band bottom.", "At a charge of −2, with two unpaired electrons and 86% of the atoms' spin on one Ni, it has 6 O at 2.05 to 2.22 Å, where Hf had 6 O at 2.02 to 2.22 Å. At a charge of −3, with one unpaired electron and 92% of the atoms' spin on one Ni, it has 3 O at 1.87 to 2.03 Å, where Hf had 6 O at 2.02 to 2.22 Å (of which 3 O are now 3.10 to 3.42 Å away), and lies 1.0 Å off the site, and one O atom has moved 0.7 Å away from the defect's site. At a charge of −1, with one unpaired electron and 76% of the atoms' spin on one Ni, it has 6 O at 1.90 to 2.25 Å, where Hf had 6 O at 2.02 to 2.22 Å. At a charge of 0, it has 6 O at 1.90 to 2.00 Å, where Hf had 6 O at 2.02 to 2.22 Å. At a charge of −4, it has 2 O at 1.85 Å, where Hf had 6 O at 2.02 to 2.22 Å (of which 4 O are now 2.73 to 3.84 Å away), and lies 1.3 Å off the site, and one O atom has moved 0.7 Å away from the defect's site.", "Formation energy, not settled: 0.41 eV with the Fermi level in mid-gap (0.92 eV at the valence-band top and −7.39 eV at the conduction-band bottom), under the conditions of growth that favour the defect most, with chemical potentials, counted from the elements at 0 K, of −1.23 eV for Ni and −9.49 eV for Hf, in equilibrium with O₂ gas at 1000 K and 1 bar, solid CaHfO₃ from the Materials Project, solid NiO from the Materials Project and solid CaAl₂O₄ from the Materials Project. Where the energy is below zero, the defect would form until it had moved the Fermi level.", "At a charge of −1 the defect can capture an electron from the conduction-band bottom, which frees 3.95 eV. Its luminescence isn't settled, since its levels aren't, so these numbers are only for information. The atoms then move, by 2.1 amu^½ Å in mass-weighted distance, and give 1.29 eV to phonons, so the emission peaks at 2.66 eV. Of that relaxation, 0.33 eV is the correction for the cell's size, mostly for the ions' polarisation beyond it. The motion and its forces are only those within the cell. By the forces that set off that motion, the phonons' mean energy is 73 meV, and so the Huang–Rhys factor is 18. That makes the band 0.72 eV wide at half its height in the cold, and 0.77 eV at 300 K. The two states' parabolas cross 1.4 eV up, which is the classical barrier to capture without light. Any error in HSE06's gap passes into these energies.", "At a charge of 0 and −4 at least one starting structure didn't settle, or rearranged the whole cell, and is left out. Where Ni has a partly filled d or f shell, its levels are less sure, since r²SCAN misplaces such a shell. The spin isn't settled, since with two unpaired electrons the charge of −4 lies only about 0.06 eV higher than with none."]}, "run_times": {"this_property": ["Our DFT code, HSE06 single point with band energies (60 atoms, 8 k-points, bands at 2 k-points): 2.5 min on 32 vCPUs (AMD EPYC).", "Our DFT code, r²SCAN single point with band energies (60 atoms, 30 k-points, bands at 4 k-points): 24 s on 16 vCPUs (Intel Xeon).", "Our DFT code, r²SCAN DFPT Γ-point phonons, permittivity and Born charges with their ground state (60 atoms, 12 k-points, further k-points of its own for the field's response): 6.5 min on 16 vCPUs (Intel Xeon).", "pydefect, finite-size charge corrections, 50 runs: 2 to 4 s each on 4 vCPUs (Intel Xeon), summing to 2.0 min.", "Its runs, timed or not, include those on the perfect crystal, and any on an element, but not those behind its hull of competing phases."]}}